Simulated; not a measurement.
{"material": "YRh₅ on InP(110)", "family": "metallic compounds on III–V and II–VI semiconductors", "design": {"semiconductor": "InP", "face": "(110)", "contact": "YRh5"}, "name": "YRh₅ on InP(110)", "semiconductor": "InP", "semiconductor_face": "(110)", "contact": "YRh5", "contact_structure": "relaxed from COD 1523668", "contact_space_group": "P6/mmm", "spin": "none, so any magnetic order is left out", "terminating_element": null, "segregated_element": null, "method": "Periodic cells of alternating semiconductor and contact, each with two interfaces and its own orientation of the contact, which takes the strain. The learned potential PET-MAD chose each cell's endings and arrangement. Our DFT code then relaxed all but the semiconductor's middle in r²SCAN (PAW, 480 eV). A barrier joins r²SCAN's Fermi level to the bulk's HSE06 band edges through the electrostatic potential in that middle, with spin–orbit coupling in the valence edge. It and the interface energy are means of the cell's two interfaces. The interface energy is against the bulk semiconductor and the strained contact, whose strain energy is the learned potential's, at the chemical potentials given, which are in the middle of any range that is left free, and against the pure element for any added atoms. That with no reservoir has each cell at the potentials that favour it least, of those that the two crystals allow. A relaxation has settled once its forces are under 0.12 eV/Å and the next step promises under 0.03 eV, or once they are under 0.35 eV/Å and two steps have gained under 0.03 eV.", "check_against_measurements": {"summary": "This method failed its comparison with measurements on such contacts. Against 47 published barriers of cleanly laid contacts on III–V crystals, nearly all pure metals and two on an antimony-covered face, it was 0.30 eV off (root mean square), and 0.19 eV too low on average. The difference between two contacts on one crystal was 0.22 eV off, which is worse than the 0.17 eV of predicting none, though the difference between two semiconductors under one metal did beat that. These compounds, the ordered alloys and interface energies are unchecked. So these values are this method's, and aren't known to be a real contact's.", "properties": {}}, "notes": ["every interface is clean and at 0 K; the search lets the outer 3 to 4 Å of each crystal mix, which for a reactive metal can take up most or all of the contact, as that may be only 11 Å thick", "the search is short and can miss the lowest arrangement, and the barriers have no image lowering or band bending", "the k-mesh is shifted to leave out the zone's centre, so states at a band's very edge aren't sampled; a negative barrier means that the Fermi level lies in the band, and its size is rough", "VASP supplied the band edges' small steps from the k-mesh to the true extrema, and the spin–orbit shift"], "caution": "Some of these results are doubtful; see the notes after them.", "electron_barrier_eV": 0.34, "hole_barrier_eV": 0.99, "hse06_band_gap_eV": 1.34, "interface_energy_J_per_m2": -1.14, "interface_energy_with_no_reservoir_J_per_m2": -0.78, "values_are": "means over the cells", "cells_without_a_result": 0, "barrier_standard_error_eV": 0.14, "barrier_standard_error_is": "from the 0.14 eV by which such a contact's cells usually scatter", "chemical_potentials_against_the_elements_eV": {"In": -0.38, "P": -0.38, "Y": -0.98, "Rh": -0.2}, "cells": [{"contact_face": "(20-21)", "contact_strains_percent": [3.6, -5.2], "area_angstrom2": 98.6, "formula": "In51P55Rh60Y15", "electron_barrier_eV": 0.34, "hole_barrier_eV": 0.99, "interface_energy_J_per_m2": -1.14, "rough_electron_barriers_at_the_semiconductors_upper_and_lower_faces_from_the_field_in_its_middle_eV": [0.42, 0.26], "k_mesh": [4, 4, 1], "largest_force_eV_per_angstrom": 0.1, "relaxation_settled": true, "thickest_mixed_layer_angstrom": 4.5, "contact_atoms": 75, "contact_atoms_over_3.6_angstrom_from_the_semiconductors": 29, "structure_from_the_learned_potential": {"lattice_angstrom": [[8.349, 5.904, 0.0], [-8.349, 5.904, 0.0], [0.179, -4.631, 38.825]], "species": ["Rh", "Rh", "Rh", "Rh", "Rh", "Rh", "Rh", "Y", "Y", "Rh", "P", "P", "Rh", "P", "Rh", "Rh", "Y", "Rh", "Rh", "Rh", "Rh", "P", "Y", "In", "Rh", "Rh", "In", "In", "Rh", "P", "In", "P", "P", "Y", "In", "In", "In", "P", "P", "P", "P", "In", "In", "P", "In", "P", "In", "In", "In", "In", "In", "P", "P", "P", "P", "In", "In", "In", "In", "P", "P", "P", "P", "In", "In", "In", "In", "P", "P", "P", "P", "In", "In", "In", "In", "P", "P", "P", "P", "In", "In", "In", "In", "P", "P", "P", "P", "In", "In", "In", "In", "P", "P", "P", "P", "In", "P", "P", "P", "In", "P", "In", "In", "In", "P", "In", "In", "In", "P", "P", "P", "In", "In", "P", "P", "P", "In", "In", "Rh", "P", "In", "In", "In", "Rh", "P", "P", "Y", "Rh", "Rh", "Rh", "Y", "In", "Rh", "Rh", "P", "Rh", "Rh", "P", "Rh", "Rh", "P", "P", "Y", "Rh", "Rh", "Y", "Rh", "Rh", "Rh", "Rh", "Rh", "Rh", "Rh", "Y", "Y", "Rh", "Rh", "Rh", "Rh", "Rh", "Rh", "Rh", "Rh", "Rh", "Rh", "Y", "Y", "Rh", "Rh", "Rh", "Rh", "Rh", "Rh", "Rh", "Rh", "Rh", "Rh", "Y", "Y", "Rh", "Rh"], "cartesian_positions_angstrom": [[-4.996, 7.678, -15.3], [5.037, 6.243, -15.226], [1.002, 3.004, -15.205], [1.104, 8.907, -15.107], [-0.88, 4.905, -15.053], [-3.139, 6.056, -15.054], [3.522, 4.214, -14.598], [-0.564, 11.659, -14.668], [-4.27, 3.049, -14.553], [-1.054, 7.493, -14.146], [1.202, 7.078, -13.77], [-0.603, 3.168, -13.516], [-3.534, 8.001, -12.949], [-6.636, 4.6, -13.244], [1.137, 4.891, -13.273], [3.368, 6.577, -13.131], [1.841, 1.631, -12.93], [-4.562, 5.467, -12.954], [5.718, 4.846, -12.966], [-2.251, 1.776, -12.759], [0.763, 8.698, -12.262], [-1.522, 8.917, -12.296], [-1.791, 5.516, -12.212], [3.315, 4.079, -11.874], [-0.014, 3.04, -11.263], [4.012, 9.065, -11.304], [7.706, 6.187, -11.234], [1.37, 6.353, -11.024], [-6.408, 5.134, -10.924], [-4.346, 6.823, -11.068], [4.647, 6.46, -10.767], [-0.219, 4.888, -9.739], [-4.257, 4.947, -9.866], [-2.175, 3.004, -9.591], [1.951, 2.333, -9.623], [-1.953, 8.949, -9.566], [2.01, 8.665, -9.537], [4.138, 4.328, -9.309], [0.134, 10.527, -9.307], [-2.058, 7.429, -7.402], [-2.117, 1.489, -7.286], [-0.011, 5.884, -7.337], [-4.132, 5.906, -7.346], [2.124, 1.452, -7.263], [4.154, 5.915, -7.252], [2.073, 7.4, -7.31], [-0.013, 0.08, -7.189], [-2.087, 8.855, -5.218], [2.087, 2.952, -5.218], [2.087, 8.855, -5.218], [-2.087, 2.952, -5.218], [-4.174, 4.428, -5.218], [0.0, 10.331, -5.218], [0.0, 4.428, -5.218], [4.174, 4.428, -5.218], [0.0, 0.0, -3.131], [4.174, 5.904, -3.131], [-4.174, 5.904, -3.131], [0.0, 5.904, -3.131], [-2.087, 7.38, -3.131], [-6.262, 7.38, -3.131], [2.087, 7.38, -3.131], [6.262, 7.38, -3.131], [2.087, 2.952, -1.044], [-2.087, 2.952, -1.044], [-2.087, 8.855, -1.044], [2.087, 8.855, -1.044], [0.0, 10.331, -1.044], [4.174, 4.428, -1.044], [-4.174, 4.428, -1.044], [0.0, 4.428, -1.044], [4.174, 5.904, 1.044], [0.0, 5.904, 1.044], [-8.349, 5.904, 1.044], [-4.174, 5.904, 1.044], [-6.262, 7.38, 1.044], [6.262, 7.38, 1.044], [-2.087, 7.38, 1.044], [2.087, 7.38, 1.044], [-2.087, 2.952, 3.131], [2.087, 8.855, 3.131], [2.087, 2.952, 3.131], [-2.087, 8.855, 3.131], [4.174, 4.428, 3.131], [0.0, 4.428, 3.131], [0.0, 10.331, 3.131], [-4.174, 4.428, 3.131], [0.0, 5.904, 5.218], [-4.174, 5.904, 5.218], [4.174, 5.904, 5.218], [0.0, 0.0, 5.218], [6.262, 7.38, 5.218], [2.087, 7.38, 5.218], [-6.262, 7.38, 5.218], [-2.087, 7.38, 5.218], [2.075, 2.966, 7.263], [4.179, 4.403, 7.275], [-4.18, 4.381, 7.27], [-0.016, 4.42, 7.276], [-2.077, 8.851, 7.312], [-0.012, 10.351, 7.322], [2.058, 8.842, 7.342], [-2.09, 2.908, 7.382], [4.233, 5.986, 9.256], [-6.234, 7.371, 9.311], [0.01, 5.902, 9.36], [-4.179, 5.804, 9.378], [8.284, 5.939, 9.418], [-2.127, 7.353, 9.411], [2.075, 7.362, 9.456], [-2.105, 1.594, 9.611], [-0.488, 4.0, 11.335], [2.367, 2.959, 11.375], [-4.095, 4.216, 11.399], [0.076, 10.235, 11.434], [4.341, 4.611, 11.479], [-2.009, 8.782, 11.522], [2.149, 8.609, 11.729], [-2.492, 2.384, 11.852], [4.42, 6.646, 12.609], [-5.526, 6.474, 12.951], [7.941, 5.992, 13.354], [0.987, 5.475, 13.499], [0.897, 2.585, 13.556], [-1.347, 3.112, 13.804], [-2.317, 7.527, 13.902], [-3.998, 4.068, 14.058], [2.855, 7.192, 14.181], [-1.584, 5.426, 14.367], [5.684, 7.172, 14.429], [4.679, 4.201, 14.463], [0.946, 9.162, 14.788], [-6.804, 5.896, 15.308], [-4.002, 6.989, 15.378], [2.375, 2.105, 15.299], [-0.986, 10.937, 15.813], [-1.667, 8.382, 15.882], [4.268, 8.083, 16.055], [1.61, 4.105, 15.917], [0.691, 6.77, 16.146], [-0.485, 4.915, 16.205], [2.914, 5.889, 16.206], [-0.624, 1.973, 16.749], [4.17, 3.527, 17.077], [5.093, 6.012, 16.93], [-5.062, 4.712, 17.222], [0.444, 8.969, 17.497], [2.26, 1.747, 17.57], [-2.038, 4.821, 17.678], [-7.77, 5.562, 17.941], [-3.199, 2.513, 18.093], [-1.75, 10.138, 18.132], [2.66, 7.466, 17.842], [1.362, 4.866, 18.77], [-2.843, 7.531, 18.6], [6.43, 6.554, 19.411], [2.115, 9.478, 19.536], [-1.282, 3.236, 19.586], [-5.577, 6.117, 19.597], [4.449, 4.831, 19.444], [0.442, 7.522, 19.56], [0.58, 1.548, 19.631], [-3.647, 4.385, 19.81], [2.877, 2.789, 19.96], [-1.355, 5.675, 20.098], [3.956, 7.569, 20.731], [-0.179, 10.578, 20.796], [0.721, 3.523, 21.278], [-3.566, 6.544, 21.254], [0.649, 5.979, 21.721], [-3.388, 9.093, 21.43], [-1.143, 1.774, 21.712], [-5.349, 4.71, 21.746], [2.98, 4.828, 21.653], [-1.211, 7.766, 21.559], [5.672, 5.6, 21.861], [1.468, 8.39, 21.846], [-2.267, 4.334, 22.606], [2.071, 1.38, 22.519], [2.514, 6.636, 23.537], [-1.494, 9.619, 23.337]]}, "structure_relaxed_in_r2scan": {"lattice_angstrom": [[8.349, 5.904, 0.0], [-8.349, 5.904, 0.0], [0.253, -4.557, 38.875]], "species": ["Rh", "Rh", "Rh", "Rh", "Rh", "Rh", "Rh", "Y", "Y", "Rh", "P", "P", "Rh", "P", "Rh", "Rh", "Y", "Rh", "Rh", "Rh", "Rh", "P", "Y", "In", "Rh", "Rh", "In", "In", "Rh", "P", "In", "P", "P", "Y", "In", "In", "In", "P", "P", "P", "P", "In", "In", "P", "In", "P", "In", "In", "In", "In", "In", "P", "P", "P", "P", "In", "In", "In", "In", "P", "P", "P", "P", "In", "In", "In", "In", "P", "P", "P", "P", "In", "In", "In", "In", "P", "P", "P", "P", "In", "In", "In", "In", "P", "P", "P", "P", "In", "In", "In", "In", "P", "P", "P", "P", "In", "P", "P", "P", "In", "P", "In", "In", "In", "P", "In", "In", "In", "P", "P", "P", "In", "In", "P", "P", "P", "In", "In", "Rh", "P", "In", "In", "In", "Rh", "P", "P", "Y", "Rh", "Rh", "Rh", "Y", "In", "Rh", "Rh", "P", "Rh", "Rh", "P", "Rh", "Rh", "P", "P", "Y", "Rh", "Rh", "Y", "Rh", "Rh", "Rh", "Rh", "Rh", "Rh", "Rh", "Y", "Y", "Rh", "Rh", "Rh", "Rh", "Rh", "Rh", "Rh", "Rh", "Rh", "Rh", "Y", "Y", "Rh", "Rh", "Rh", "Rh", "Rh", "Rh", "Rh", "Rh", "Rh", "Rh", "Y", "Y", "Rh", "Rh"], "cartesian_positions_angstrom": [[-5.039, 7.605, -15.396], [5.001, 6.119, -15.258], [0.982, 2.975, -15.279], [1.058, 8.895, -15.132], [-0.996, 4.786, -15.114], [-3.113, 6.118, -15.048], [3.494, 4.119, -14.612], [-0.593, 11.523, -14.617], [-4.292, 2.974, -14.536], [-1.019, 7.385, -14.05], [1.307, 7.126, -13.808], [-0.573, 3.153, -13.543], [-3.564, 7.992, -12.955], [-6.615, 4.581, -13.266], [1.078, 4.96, -13.375], [3.413, 6.506, -13.142], [1.834, 1.588, -13.044], [-4.562, 5.463, -13.002], [5.654, 4.78, -12.968], [-2.185, 1.749, -12.678], [0.809, 8.68, -12.249], [-1.52, 8.872, -12.343], [-1.891, 5.365, -12.17], [3.176, 4.031, -11.867], [0.087, 3.11, -11.334], [4.016, 9.03, -11.344], [7.797, 6.199, -11.241], [1.243, 6.283, -11.049], [-6.355, 5.125, -10.943], [-4.366, 6.767, -11.083], [4.656, 6.439, -10.798], [-0.335, 4.896, -9.685], [-4.206, 4.883, -9.869], [-2.137, 2.935, -9.58], [1.928, 2.205, -9.681], [-1.961, 8.985, -9.595], [2.022, 8.632, -9.583], [4.134, 4.372, -9.33], [0.142, 10.521, -9.339], [-2.069, 7.467, -7.409], [-2.107, 1.463, -7.268], [-0.035, 5.918, -7.317], [-4.097, 5.883, -7.356], [2.146, 1.445, -7.273], [4.145, 5.909, -7.259], [2.071, 7.408, -7.326], [0.015, 0.064, -7.205], [-2.087, 8.855, -5.218], [2.087, 2.952, -5.218], [2.087, 8.855, -5.218], [-2.087, 2.952, -5.218], [-4.174, 4.428, -5.218], [0.0, 10.331, -5.218], [0.0, 4.428, -5.218], [4.174, 4.428, -5.218], [0.0, 0.0, -3.131], [4.174, 5.904, -3.131], [-4.174, 5.904, -3.131], [0.0, 5.904, -3.131], [-2.087, 7.38, -3.131], [-6.262, 7.38, -3.131], [2.087, 7.38, -3.131], [6.262, 7.38, -3.131], [2.087, 2.952, -1.044], [-2.087, 2.952, -1.044], [-2.087, 8.855, -1.044], [2.087, 8.855, -1.044], [0.0, 10.331, -1.044], [4.174, 4.428, -1.044], [-4.174, 4.428, -1.044], [0.0, 4.428, -1.044], [4.174, 5.904, 1.044], [0.0, 5.904, 1.044], [-8.349, 5.904, 1.044], [-4.174, 5.904, 1.044], [-6.262, 7.38, 1.044], [6.262, 7.38, 1.044], [-2.087, 7.38, 1.044], [2.087, 7.38, 1.044], [-2.087, 2.952, 3.131], [2.087, 8.855, 3.131], [2.087, 2.952, 3.131], [-2.087, 8.855, 3.131], [4.174, 4.428, 3.131], [0.0, 4.428, 3.131], [0.0, 10.331, 3.131], [-4.174, 4.428, 3.131], [0.0, 5.904, 5.218], [-4.174, 5.904, 5.218], [4.174, 5.904, 5.218], [0.0, 0.0, 5.218], [6.262, 7.38, 5.218], [2.087, 7.38, 5.218], [-6.262, 7.38, 5.218], [-2.087, 7.38, 5.218], [2.07, 2.96, 7.269], [4.165, 4.41, 7.279], [-4.178, 4.379, 7.27], [-0.021, 4.417, 7.275], [-2.091, 8.854, 7.317], [-0.012, 10.344, 7.318], [2.063, 8.833, 7.359], [-2.09, 2.898, 7.389], [4.226, 5.972, 9.28], [-6.236, 7.365, 9.317], [-0.014, 5.916, 9.341], [-4.185, 5.791, 9.383], [8.293, 5.932, 9.415], [-2.145, 7.356, 9.406], [2.074, 7.36, 9.488], [-2.105, 1.58, 9.612], [-0.537, 4.116, 11.404], [2.308, 2.981, 11.372], [-4.052, 4.214, 11.41], [0.072, 10.246, 11.442], [4.346, 4.595, 11.522], [-2.003, 8.787, 11.522], [2.179, 8.635, 11.774], [-2.496, 2.365, 11.843], [4.455, 6.576, 12.633], [-5.486, 6.487, 12.936], [7.936, 5.975, 13.354], [1.045, 5.477, 13.45], [0.884, 2.517, 13.535], [-1.324, 3.1, 13.785], [-2.324, 7.52, 13.876], [-3.958, 4.117, 14.08], [2.883, 7.157, 14.202], [-1.518, 5.437, 14.326], [5.692, 7.229, 14.414], [4.833, 4.223, 14.591], [1.061, 9.166, 14.793], [-6.774, 5.9, 15.28], [-3.99, 6.986, 15.385], [2.398, 2.111, 15.321], [-0.879, 10.86, 15.787], [-1.536, 8.217, 15.873], [4.301, 8.122, 16.073], [1.594, 4.117, 15.814], [0.761, 6.761, 16.097], [-0.463, 4.951, 16.205], [2.968, 5.808, 16.343], [-0.617, 2.009, 16.71], [3.894, 3.8, 17.279], [5.16, 6.11, 16.92], [-5.103, 4.728, 17.238], [0.452, 8.993, 17.472], [2.277, 1.714, 17.546], [-2.052, 4.913, 17.611], [-7.81, 5.566, 18.018], [-3.192, 2.592, 18.102], [-1.789, 10.111, 18.012], [2.662, 7.535, 17.808], [1.365, 4.898, 18.808], [-2.948, 7.573, 18.574], [6.588, 6.602, 19.239], [2.101, 9.52, 19.562], [-1.309, 3.321, 19.642], [-5.658, 6.157, 19.661], [4.646, 4.851, 19.599], [0.422, 7.558, 19.58], [0.604, 1.698, 19.585], [-3.675, 4.499, 19.74], [2.963, 2.856, 19.864], [-1.368, 5.746, 20.047], [4.009, 7.577, 20.674], [-0.304, 10.538, 20.806], [0.717, 3.516, 21.352], [-3.543, 6.568, 21.277], [0.664, 5.976, 21.719], [-3.404, 9.103, 21.594], [-1.135, 1.714, 21.659], [-5.275, 4.73, 21.755], [2.997, 4.839, 21.646], [-1.206, 7.722, 21.665], [5.591, 5.64, 22.036], [1.494, 8.396, 21.847], [-2.158, 4.349, 22.629], [2.075, 1.4, 22.505], [2.595, 6.619, 23.539], [-1.422, 9.531, 23.473]]}}], "notes_on_the_results": {"notes": ["in cell 1 the two interfaces together are rich in the semiconductor's anions, as the search could choose among a face's endings and add atoms; a real contact with fewer to draw on could have another barrier", "in its cell the two crystals have mixed, so the interface isn't abrupt: the barrier there is that of the mixed layer found, and not of the contact's own crystal and face, and the interface energy includes the heat of that reaction, as far as this thin cell and short search let it go", "the search could add or remove atoms at the chemical potentials given, as if from a reservoir, and the interface energy includes what that gained; had the two crystals been their only source, with pure elements left over, the same cells would give −0.78 J/m², or less if those elements reacted in turn"]}, "run_times": ["structure search with the learned potential PET-MAD (181 atoms): 1,063 s on 16 vCPUs (AMD EPYC).", "r²SCAN relaxation in our DFT code (181 atoms): 562 s on 16 vCPUs (Intel Xeon).", "r²SCAN single point in our DFT code (181 atoms): 948 s on 60 vCPUs (AMD EPYC)."]}